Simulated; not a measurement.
{"material": "amorphous SiO₂/largely crystalline HfO₂ with an oxide layer of 75% Ce and 25% Ga", "family": "dipole layers between amorphous silica and largely crystalline hafnia", "design": {"dopant": "Ce", "codopant": "Ga", "share": 25}, "added_cations_1e14_per_cm2": {"Ce": 5.44, "Ga": 1.81}, "method": "Learned potentials made this structure. NEP89 quenched the two films, and PET-MAD relaxed them, and then, with every mass set to 25 u, melted the middle of the stack at 5000 K, held it at 3200 K for 4.5 ps, cooled it to 1400 K in 9 ps and then to 100 K, and relaxed it. r²SCAN at 500 eV (PAW, Γ point, dipole correction) then relaxed it for up to 12 steps, towards 0.12 eV/Å. Atoms tagged 0 stayed where the potentials put them, and those tagged 2 moved as one body. The undoped stacks' and crystalline oxides' values were calculated beforehand in the DFT code, with the same PAW files. A threshold shift is the vacuum step of a blank, which is the same stack with a layer of HfO₂, less this stack's.", "check_against_measurements": "This method missed its check: for six elements, differences between mean shifts were 0.32 V off, where 0.25 was allowed and predicting no change gives 0.44. That supports a large change's direction, and not its size. The other quantities are unchecked. No measured shift was compared for Ce. No measured shift was compared for Ga.", "limits": "There is no silicon channel, gate metal or fixed charge, and the layer was put at the interface by hand. The potentials have no explicit long-range electrostatics. PET-MAD's energies favour large dipoles more than r²SCAN's do, so it probably exaggerates differences between layers. The slab's free faces can set its gap. The melt's height is fixed by an assumed volume for each oxide, which the added thickness mostly repeats.", "note": "This is one small glass. Its step scatters from glass to glass by 0.6 to 1.2 V, depending on the layer, so only the mean of many is a prediction. A state's shares are as the DFT code divides it among the atoms, and another division would give other shares.", "zero_of_the_shifts": "The blank only adds HfO₂ to HfO₂, which should shift nothing, yet its vacuum step lies 0.26 ± 0.05 V from that of the stack with no layer, for an unknown cause. So the zero of these shifts is unsure by about that much, and those from the blank were mostly more negative than the measured ones.", "threshold_shift_of_all_cells_V": {"mean": -0.463, "standard_error": 0.065, "cells": 123, "mean_from_the_stack_with_no_layer": -0.201}, "r2SCAN": {"vacuum_step_hafnia_less_silica_eV": -0.895, "slab_gap_eV": 1.423, "highest_filled_state_shares": {"Si": 0.0, "O": 0.95, "Hf": 0.05, "Ga": 0.0, "Ce": 0.0}, "lowest_empty_state_shares": {"Si": 0.0, "O": 0.03, "Hf": 0.0, "Ga": 0.0, "Ce": 0.96}, "threshold_shift_V": -0.946, "largest_force_left_eV_per_angstrom": 0.117, "dopants": {"Ce": {"effective_coordination_number": 5.46, "oxygen_bond_angstrom": 2.25, "share_of_its_oxygens_on_Si": 0.28, "share_of_its_oxygens_on_Hf": 0.64}, "Ga": {"effective_coordination_number": 4.23, "oxygen_bond_angstrom": 1.855, "share_of_its_oxygens_on_Si": 0.89, "share_of_its_oxygens_on_Hf": 0.22}}, "Si_O_Si_bridges": 41, "oxygens_on_one_Si": 14, "O_O_bonds": 0}, "structure_from_the_learned_potentials": {"cell_angstrom": [10.5, 10.5, 29.0], "elements": "Si O O O O Si Si O O O Si O Si O O Si Si O Si Si O O O O O O O Si O O Si O O O O O O O Si O Si Si O O Si O Si O O O O Si O O O O Si O O O Si O O Si O O Si O O Si Si Si O O O O Hf O O Hf Hf O O O O O Hf O O O O O Hf O O O Hf O O O O O O Hf O O Hf Hf Hf O O O O O Hf O O Hf Hf Hf O O Hf O O Hf O O O O Hf Hf O O Hf O Hf O Hf Hf O Hf Hf O O Ga O O O Ce O O O O O O Ce O Ce Ga O Ce O Ce Ce O O", "tags": "11111010010010001101010101001101001111001001101010010010000111100101101111211121121112111212112221221111212212122111111222222121212211222212222211111111111111111111111", "positions_angstrom": [[1.041, 1.118, 13.408], [7.553, 4.557, 15.994], [3.171, 8.739, 11.12], [0.158, 6.216, 13.563], [0.141, 3.835, 11.911], [1.683, 9.349, 5.821], [9.134, 6.893, 9.511], [3.358, 4.165, 8.416], [4.925, 0.256, 5.578], [8.05, 7.89, 10.2], [9.61, 0.079, 6.005], [5.833, 0.377, 8.045], [4.872, 2.753, 10.804], [0.012, 7.313, 8.697], [5.95, 8.423, 5.249], [5.747, 9.278, 8.315], [7.952, 2.773, 9.839], [2.489, 4.753, 14.028], [7.364, 8.308, 6.093], [8.494, 1.799, 12.749], [2.105, 6.207, 7.664], [4.14, 3.96, 11.671], [8.967, 1.576, 5.827], [9.438, 8.572, 13.811], [4.511, 8.769, 7.37], [5.717, 9.118, 9.882], [7.072, 8.589, 7.676], [4.584, 9.181, 5.776], [8.23, 1.787, 11.13], [1.848, 0.213, 12.277], [1.116, 0.447, 8.126], [5.108, 1.536, 11.812], [8.209, 4.13, 6.517], [3.106, 8.949, 5.098], [3.852, 7.318, 15.542], [3.29, 6.383, 12.325], [6.332, 3.169, 10.063], [6.936, 9.171, 12.15], [8.014, 2.541, 6.749], [8.266, 6.064, 8.418], [8.366, 3.44, 15.074], [0.682, 6.831, 7.292], [0.907, 7.991, 6.214], [0.69, 8.434, 11.844], [6.641, 8.232, 10.885], [1.533, 2.036, 8.111], [0.296, 7.798, 13.362], [8.243, 2.182, 8.321], [1.345, 4.938, 9.819], [2.145, 10.183, 7.133], [6.48, 2.259, 6.341], [1.694, 9.53, 11.138], [10.131, 0.107, 7.563], [10.202, 5.732, 6.636], [7.521, 0.681, 13.464], [7.892, 6.78, 5.924], [8.597, 5.654, 6.868], [3.987, 2.076, 7.151], [8.492, 9.428, 5.685], [9.697, 6.089, 10.776], [3.768, 4.94, 12.963], [3.635, 6.527, 9.718], [9.183, 3.841, 9.822], [5.31, 1.259, 6.782], [0.48, 10.253, 5.127], [3.759, 2.129, 9.759], [3.064, 2.584, 8.349], [1.305, 10.228, 9.672], [5.525, 7.153, 11.344], [2.675, 5.5, 8.984], [3.9, 7.258, 11.13], [10.405, 4.638, 10.582], [0.523, 7.987, 20.106], [7.498, 2.742, 19.907], [2.231, 9.3, 22.088], [2.17, 0.176, 18.336], [7.604, 9.051, 14.247], [5.69, 0.31, 18.206], [9.229, 9.3, 22.087], [3.954, 9.442, 18.477], [2.246, 6.88, 19.825], [3.981, 8.974, 23.901], [4.067, 5.432, 20.201], [9.429, 0.226, 18.267], [0.485, 0.19, 20.285], [2.226, 1.327, 21.887], [0.455, 4.201, 18.482], [0.471, 5.426, 20.21], [3.819, 4.64, 16.455], [5.73, 4.048, 22.087], [0.55, 2.709, 19.935], [9.231, 4.052, 22.09], [5.736, 6.835, 19.736], [6.838, 7.346, 14.726], [3.979, 1.281, 23.841], [0.479, 6.533, 23.852], [3.981, 10.412, 22.371], [7.808, 2.096, 15.84], [7.48, 6.532, 23.847], [2.231, 4.051, 22.086], [1.034, 4.585, 16.464], [7.492, 0.235, 20.192], [4.01, 0.176, 20.186], [5.772, 1.616, 19.766], [0.482, 3.722, 23.9], [9.446, 8.15, 18.146], [5.73, 7.827, 23.477], [0.479, 10.414, 22.372], [7.573, 4.169, 18.413], [7.478, 3.722, 23.902], [5.761, 2.943, 18.048], [0.479, 8.975, 23.9], [9.228, 1.328, 21.89], [4.014, 2.716, 19.954], [4.049, 4.204, 18.496], [7.509, 7.892, 19.94], [5.338, 9.966, 14.092], [9.263, 1.601, 19.737], [9.266, 6.796, 19.759], [9.229, 7.828, 23.478], [9.231, 6.579, 21.893], [3.981, 6.531, 23.849], [5.729, 2.576, 23.476], [5.727, 1.327, 21.891], [0.479, 1.281, 23.843], [2.271, 1.59, 19.761], [7.478, 8.973, 23.901], [2.321, 2.923, 18.059], [5.728, 6.575, 21.893], [5.805, 5.493, 18.16], [9.23, 2.576, 23.476], [2.229, 7.829, 23.481], [3.99, 9.989, 16.471], [7.478, 5.387, 20.157], [0.48, 5.166, 22.378], [5.731, 9.298, 22.085], [3.981, 5.165, 22.376], [7.48, 1.28, 23.848], [0.518, 9.429, 18.672], [7.48, 5.164, 22.375], [2.228, 6.579, 21.896], [2.23, 2.576, 23.473], [7.481, 10.414, 22.374], [3.98, 3.722, 23.901], [4.219, 1.992, 15.21], [0.545, 4.395, 13.571], [5.087, 5.041, 13.867], [1.486, 8.163, 14.463], [1.532, 0.52, 14.857], [3.244, 9.487, 14.682], [9.29, 2.995, 18.165], [2.156, 8.156, 18.051], [9.967, 1.192, 13.059], [7.977, 3.178, 13.456], [1.628, 2.603, 13.569], [2.287, 5.522, 18.379], [5.967, 1.12, 16.023], [9.265, 5.462, 18.259], [2.388, 2.83, 15.68], [5.958, 0.234, 12.553], [7.385, 9.825, 16.081], [2.12, 6.34, 16.097], [3.953, 7.971, 19.972], [5.707, 5.92, 15.683], [7.583, 9.365, 18.279], [9.953, 3.632, 14.9], [5.634, 8.177, 18.128]]}, "structure_after_r2SCAN": {"cell_angstrom": [10.5, 10.5, 29.0], "elements": "Si O O O O Si Si O O O Si O Si O O Si Si O Si Si O O O O O O O Si O O Si O O O O O O O Si O Si Si O O Si O Si O O O O Si O O O O Si O O O Si O O Si O O Si O O Si Si Si O O O O Hf O O Hf Hf O O O O O Hf O O O O O Hf O O O Hf O O O O O O Hf O O Hf Hf Hf O O O O O Hf O O Hf Hf Hf O O Hf O O Hf O O O O Hf Hf O O Hf O Hf O Hf Hf O Hf Hf O O Ga O O O Ce O O O O O O Ce O Ce Ga O Ce O Ce Ce O O", "tags": "11111010010010001101010101001101001111001001101010010010000111100101101111211121121112111212112221221111212212122111111222222121212211222212222211111111111111111111111", "positions_angstrom": [[1.468, 1.158, 13.253], [8.234, 4.607, 15.907], [3.403, 8.73, 10.933], [0.637, 6.181, 13.433], [0.193, 3.823, 11.902], [1.683, 9.349, 5.821], [9.164, 6.877, 9.497], [3.358, 4.165, 8.416], [4.925, 0.256, 5.578], [8.19, 7.996, 10.103], [9.61, 0.079, 6.005], [5.833, 0.377, 8.045], [4.997, 2.741, 10.725], [0.012, 7.313, 8.697], [5.95, 8.423, 5.249], [5.747, 9.278, 8.315], [8.064, 2.808, 9.813], [2.94, 4.748, 13.967], [7.364, 8.308, 6.093], [8.924, 1.88, 12.67], [2.105, 6.207, 7.664], [4.33, 3.984, 11.562], [8.967, 1.576, 5.827], [9.915, 8.556, 13.763], [4.511, 8.769, 7.37], [5.827, 9.206, 9.888], [7.072, 8.589, 7.676], [4.584, 9.181, 5.776], [8.44, 1.846, 11.098], [2.197, 0.158, 12.167], [1.116, 0.447, 8.126], [5.291, 1.524, 11.725], [8.209, 4.13, 6.517], [3.106, 8.949, 5.098], [4.44, 7.424, 15.335], [3.572, 6.418, 12.272], [6.457, 3.18, 10.024], [7.218, 9.256, 12.044], [8.014, 2.541, 6.749], [8.266, 6.064, 8.418], [8.982, 3.422, 15.04], [0.682, 6.831, 7.292], [0.907, 7.991, 6.214], [1.001, 8.376, 11.738], [6.805, 8.309, 10.817], [1.533, 2.036, 8.111], [0.745, 7.766, 13.274], [8.243, 2.182, 8.321], [1.387, 5.01, 9.878], [2.145, 10.183, 7.133], [6.48, 2.259, 6.341], [1.939, 9.508, 11.029], [10.131, 0.107, 7.563], [10.202, 5.732, 6.636], [7.921, 0.769, 13.378], [7.892, 6.78, 5.924], [8.597, 5.654, 6.868], [3.987, 2.076, 7.151], [8.492, 9.428, 5.685], [9.678, 6.086, 10.796], [4.147, 4.984, 12.849], [3.755, 6.462, 9.654], [9.299, 3.864, 9.747], [5.31, 1.259, 6.782], [0.48, 10.253, 5.127], [3.828, 2.13, 9.736], [3.064, 2.584, 8.349], [1.393, 10.226, 9.637], [5.731, 7.18, 11.223], [2.675, 5.5, 8.984], [4.102, 7.25, 11.009], [10.447, 4.666, 10.596], [1.282, 8.109, 19.899], [8.226, 2.852, 19.673], [3.005, 9.416, 21.862], [2.913, 0.274, 18.129], [8.081, 9.086, 14.048], [6.412, 0.412, 17.985], [10.004, 9.416, 21.86], [4.706, 9.54, 18.287], [2.988, 6.987, 19.612], [4.755, 9.089, 23.675], [4.82, 5.542, 19.966], [10.192, 0.335, 18.033], [1.24, 0.303, 20.059], [3.001, 1.443, 21.66], [1.175, 4.298, 18.336], [1.23, 5.554, 20.004], [4.471, 4.771, 16.241], [6.504, 4.164, 21.861], [1.293, 2.814, 19.751], [10.005, 4.168, 21.864], [6.488, 6.941, 19.511], [7.324, 7.361, 14.404], [4.754, 1.397, 23.615], [1.253, 6.649, 23.625], [4.756, 10.528, 22.144], [8.41, 2.097, 15.797], [8.255, 6.648, 23.62], [3.006, 4.167, 21.859], [1.652, 4.649, 16.31], [8.252, 0.349, 19.947], [4.77, 0.287, 19.965], [6.507, 1.73, 19.546], [1.257, 3.838, 23.674], [10.205, 8.249, 17.923], [6.504, 7.943, 23.251], [1.253, 10.53, 22.145], [8.298, 4.278, 18.192], [8.253, 3.838, 23.676], [6.446, 3.053, 17.832], [1.254, 9.091, 23.674], [10.002, 1.444, 21.664], [4.741, 2.828, 19.749], [4.773, 4.296, 18.291], [8.265, 8.006, 19.701], [5.741, 10.094, 13.972], [9.999, 1.697, 19.518], [10.015, 6.921, 19.541], [10.004, 7.944, 23.251], [10.006, 6.695, 21.666], [4.756, 6.647, 23.623], [6.504, 2.692, 23.25], [6.502, 1.443, 21.664], [1.254, 1.397, 23.617], [3.008, 1.687, 19.554], [8.252, 9.089, 23.675], [3.038, 3.011, 17.848], [6.502, 6.691, 21.667], [6.511, 5.605, 17.917], [10.004, 2.692, 23.25], [3.003, 7.945, 23.254], [4.638, 10.122, 16.289], [8.209, 5.508, 19.923], [1.255, 5.282, 22.151], [6.505, 9.414, 21.858], [4.755, 5.281, 22.149], [8.255, 1.396, 23.621], [1.263, 9.532, 18.46], [8.255, 5.279, 22.149], [3.003, 6.695, 21.67], [3.004, 2.692, 23.246], [8.256, 10.53, 22.147], [4.754, 3.838, 23.674], [4.745, 2.156, 15.073], [1.009, 4.355, 13.443], [5.534, 5.085, 13.634], [1.981, 8.176, 14.308], [2.011, 0.623, 14.714], [3.727, 9.528, 14.57], [10.029, 3.096, 17.969], [2.886, 8.241, 17.799], [10.377, 1.194, 12.917], [8.479, 3.24, 13.452], [2.092, 2.634, 13.275], [3.0, 5.605, 18.174], [6.501, 1.155, 15.832], [10.008, 5.565, 18.065], [2.886, 2.855, 15.509], [6.363, 0.38, 12.441], [7.9, 9.841, 15.856], [2.75, 6.391, 15.952], [4.685, 8.08, 19.763], [6.298, 5.907, 15.453], [8.336, 9.483, 18.055], [10.575, 3.524, 14.839], [6.37, 8.293, 17.931]]}, "run_times": ["melt and quench of 2 cells with the learned potential PET-MAD, 64 runs (167 atoms): 2,063 to 5,001 s each on 4 vCPUs (AMD EPYC, Intel Xeon).", "r²SCAN relaxation, 128 runs (167 atoms): 434 to 13,799 s each on 16 vCPUs (AMD EPYC, Intel Xeon).", "HSE06 single point, 4 runs (167 atoms): 563 to 1,136 s each on 16 vCPUs (AMD EPYC, Intel Xeon)."]}